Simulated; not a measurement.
{"formula": "TaON", "space_group": "C2/m", "property": "point defect", "of": {"defect": "Ti on Ta's site", "site": ["Ta", "4i", 0.1885, 0, 0.8049]}, "method": {"name": "DD-RSH-CAM supercell at one k-point, with the atoms held where r²SCAN left them after a search in PBEsol, and corrected for its size", "program": "VASP 6.6.1, with our DFT code for the band gap and the permittivities, and pydefect 0.10.1 for the correction", "known_error": "Four deep acceptors' levels were 0.4 to 1.2 eV deeper than measured."}, "notes": ["Charges from +1 to −2 were calculated, in a supercell of 72 atoms whose images lie 9.7 Å apart. There, at one mean-value k-point, away from Γ, VASP relaxed eleven defect structures with PBEsol, and then, with r²SCAN, the best at each charge that the defect held. A relaxation stops, often at its first step in the second functional, once it is predicted to gain under 4 meV more in the first or 8 meV in the second, and that gain is counted. One that runs out of steps may have up to 50 meV left. The size correction (after Kumagai and Oba) uses a static permittivity of 31 to 41 by axis. Of two sites it is on the one that is lowest at a charge of −1, by 0.01 eV in PBEsol. Its other charges were started only there, and on another site its levels may differ.", "VASP then ran DD-RSH-CAM on four of the defect's structures and on the perfect cell, with the atoms held. Those are the states that were stable in r²SCAN or might become so, and the hybrid hasn't tested any other charge. The valence-band top is the perfect cell's highest level, moved by r²SCAN's step from its k-point to the true top, and the gap of 3.9 eV is DD-RSH-CAM's by our DFT code. These values leave out spin–orbit coupling, which hardly changes the ground state's gap. DD-RSH-CAM's share of exact exchange falls from 100% at short range to 15% at long range, which is the inverse of the crystal's electronic permittivity, and is half way between at 0.4 Å. Where a band edge is made of d levels whose shell isn't full, DD-RSH-CAM's gap can be far too wide: by 1 to 3 eV in the monoxides from MnO to NiO (Liu et al., 2020, J. Phys.: Condens. Matter 32, 015502). In our tests it is 0.7 eV too wide in TiO₂, whose shell is empty, and in LiCoO₂, whose cobalt has no moment, it is 6.5 eV where HSE06 gives 4.2.", "The remaining notes are on the crystal's structure and ground state.", "A real form can lie above another if it is made at high pressure or temperature. DFT can also misrank two forms, as r²SCAN puts rutile above anatase, and hcp Co above bcc.", "The gap in r²SCAN is typically 20 to 30% too narrow, by our tests."], "caution": "Some of these results are doubtful; see the notes after them.", "values": {"stable_charges": null, "transition_levels": null}, "structure": {"cell": {"a": 13.063, "b": 3.857, "c": 6.722, "beta": 107.68}, "sites": [["Ta", "4i", 0.1023, 0, 0.2078], ["Ta", "4i", 0.1885, 0, 0.8049], ["O", "4i", 0.1403, 0, 0.5065], ["O", "4i", 0.3649, 0, 0.7892], ["N", "4i", 0.0543, 0, 0.863], ["N", "4i", 0.2586, 0, 0.1476]], "relaxed_in": "r²SCAN", "starting_structure": "a measured one from the Crystallography Open Database"}, "ground_state": {"method": "r²SCAN", "program": "our DFT code", "energy_above_hull_meV_per_atom": 42, "magnetic_order": "none"}, "notes_on_the_results": {"notes": ["Its levels in DD-RSH-CAM aren't settled, since at a charge of 0 a carrier has a wide orbital, which in so small a cell gains up to 0.3 eV too much by exchange with itself.", "Counting from the valence-band top, the study from r²SCAN's energies, in HSE06's gap of 3.4 eV, has (0/−1) not settled.", "These further numbers aren't settled. By DD-RSH-CAM's own states, at +1, 0, −1 and −2, (0/−1) lies 0.50 eV above the valence-band top, and (−1/−2) lies 0.29 eV below the conduction-band bottom. The energy of a hole in a wide orbital depends on the cell. At its one k-point, the perfect crystal's highest filled level lies 0.02 eV below the valence-band top, and the hole gains up to 0.27 eV by exchange with itself.", "The remaining notes are on the crystal's structure and ground state.", "The crystal lies 42 meV per atom above another structure of this formula, a measured one (COD 1525454) in space group P2_1/c."]}, "run_times": {"this_property": ["Our DFT code, r²SCAN DFPT permittivity and Born charges with their ground state (12 atoms, 96 k-points, further k-points of its own for the field's response): 14 s on 16 vCPUs (AMD EPYC).", "Our DFT code, RPA@r²SCAN dielectric matrix at one q-point with its ground state (12 atoms, 4 k-points, 673 empty bands, 150 eV screening cutoff): 12 s on 16 vCPUs (AMD EPYC).", "Our DFT code, DD-RSH-CAM single point (12 atoms, 72 k-points): 47 s on 16 vCPUs (AMD EPYC).", "Our DFT code, DD-RSH-CAM's screened stand-in single point with band energies (12 atoms, 72 k-points, bands at 7 k-points): 1.8 min on 16 vCPUs (AMD EPYC).", "Our DFT code, r²SCAN single point (12 atoms, 72 k-points): 8 s on 4 vCPUs (AMD EPYC).", "Our DFT code, HSE06 single point with band energies (12 atoms, 72 k-points, bands at 7 k-points): 78 s on 16 vCPUs (AMD EPYC).", "Our DFT code, r²SCAN single point with band energies (12 atoms, 135 k-points, bands at 4 k-points): 10 s on 4 vCPUs (AMD EPYC).", "Our DFT code, r²SCAN DFPT Γ-point phonons, permittivity and Born charges with their ground state (12 atoms, 96 k-points, further k-points of its own for the field's response): 35 s on 16 vCPUs (AMD EPYC).", "pydefect, finite-size charge corrections, 23 runs: 2 to 4 s each on 4 vCPUs, summing to 62 s.", "Its runs, timed or not, include those on the perfect crystal, and the semilocal search for the defect's structures."]}}